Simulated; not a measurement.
{"subject": "Diffusion of one B adatom on Ir(100)", "series": ["Adatoms on Ir(100), in which the adatom changes", "B adatoms on metals' fcc (100) faces, in which the substrate's metal changes"], "substrate": "The cell has Ir₈₀ and one adatom, in 10.84 × 10.84 Å at 90°, and is 23.2 Å high. It was cut from the fcc crystal (a = 3.834 Å in r²SCAN+rVV10), with close-packed rows along x, and its lowest 32 atoms are held. The clean slab was relaxed in each semilocal method, also from one random shake, which found nothing lower by over 0.02 eV. No other reconstruction was tried, whatever the real face does.", "method": {"r²SCAN+rVV10": "Plane-wave PAW in the DFT code, with a cutoff of 570 eV (the middle of a smooth one), 3 × 3 k-points centred on Γ, Gaussian smearing of 0.15 eV extrapolated to zero, and a dipole correction. Sites and saddles were run without spin, unless a test of each found a lower magnetic state. Each site and saddle is converged to 0.03 eV/Å on DFT's own forces, and each saddle's DFT curvature along its path is negative or nearly zero, unless a doubt says otherwise. Forces had an SCF tolerance of 1e-6 eV an atom, which is looser than the default. Each energy had the default, and the program's search for lower electronic states.", "PBEsol": "Converged in the same way at its own lattice constant (-0.1%), with a cutoff of 420 eV. Its points began at r²SCAN+rVV10's, and it had no search of its own for other sites or paths.", "RPBE": "Converged in the same way at its own lattice constant (+1.4%), with a cutoff of 420 eV. Its points began at r²SCAN+rVV10's, and it had no search of its own for other sites or paths.", "search": "The learned potential PET-MAD-S v1.6.0 and then PET-OMAD-S v1.0.0, corrected to this case's 7 r²SCAN+rVV10 points, proposed the structures. From 5 unlike places it found 1 site and traced 1 path between sites. Exchange with the surface's atoms isn't covered. Every energy here is DFT's, but which sites a saddle joins, and the stability of each point in other directions, rest on that corrected potential.", "left_out": "The energies have no zero-point or thermal part, and no spin–orbit coupling. The cell is neutral, and the surface has no defects but those named."}, "known_errors": ["Against 87 measured barriers on flat faces, mostly of metals, r²SCAN+rVV10's median error is 26% (0.08 eV), more often too high than too low, which misses our mark of 20%. Between cases that share an adatom or a substrate and differ by over 0.1 eV, it has the right order in 169 of 186 pairs, with a mean error of 47% of the mean difference. The measurements have errors too, and those of different laboratories sometimes differ severalfold. On the 67 that all three have, the median errors are 25% in r²SCAN+rVV10, 26% in PBEsol and 19% in RPBE.", "Against 26 measured adsorption energies of metal atoms, nearly all on metals, r²SCAN+rVV10's median error is 26% (0.53 eV; always guessing the measured median gives 15%), and it binds too strongly in 21. That misses our mark of 10%.", "A harder search from other starts, begun on another potential, was made for 24 random cases of this sort. It changed none of 31 barriers by over 0.03 eV, and 2 more had a value in only one of the searches. Rearranged structures are only met by chance, and it met one over 0.1 eV below the usual search's lowest in 1 of those cases. In one its lowest site was 1.6 eV (20%) higher.", "In 15 random cases on flat metals, two more layers with a finer k-mesh and more vacuum changed barriers by a mean of 0.01 eV (2% of their mean size) and at most 0.03 eV, and adsorption energies by a mean of 0.04 eV (1% or less of their mean size) and at most 0.14 eV. In 1 case the larger cell gave no barrier. In one more the two cells' lowest sites were unlike structures, 2.8 eV apart.", "In 11 random cases on flat metals, a wider cell changed barriers by a mean of 0.01 eV (3% of their mean size) and at most 0.07 eV, and adsorption energies by a mean of 0.04 eV (1% of their mean size) and at most 0.11 eV. In one more the two cells' lowest sites were unlike structures, 1.1 eV apart."], "meanings": "An adsorption energy is from the clean slab and the free atom, and is negative where the atom binds. A barrier for hopping is the highest saddle on the lowest route that was found from the adatom's lowest site to a copy of it, less that site's energy. A structure counts as rearranged, and not as a site, if an atom of the slab has left its place, or if the adatom lies over 2 Å below where it would touch the slab from above (by covalent radii).", "energies_eV": {"barrier for hopping, in the easiest direction": {"r²SCAN+rVV10": 1.744, "PBEsol": 1.804, "RPBE": 1.651}, "adsorption energy": {"r²SCAN+rVV10": -7.931, "PBEsol": -8.199, "RPBE": -7.252}}, "agreement_between_methods": ["The barrier for hopping spans 0.153 eV among these 3 methods, or 9% of their mean size.", "The adsorption energy spans 0.947 eV among these 3 methods, or 12% of their mean size.", "They agree on the sign of each energy that more than one of them gives."], "rates_per_second": {"about": "At 25, 100, 250 and 400 °C, for crossing one copy of that saddle from the site that its barrier counts from, by transition-state theory with no tunnelling or recrossing. Every method takes r²SCAN+rVV10's prefactors, which treat the adatom alone, on a held slab, as a quantum harmonic oscillator. The prefactors haven't been checked against measurements, and an error of 0.1 eV in a barrier changes a rate 49-fold at 25 °C and 5.6-fold at 400 °C.", "hopping, in the easiest direction": {"prefactor": "9.8e12, 9.8e12, 9.7e12, 9.7e12 (from vibrations of 12.2, 17.2 and 17.2 THz at the site, and 19.0 and 19.5 THz across the saddle)", "r²SCAN+rVV10": "3.3e-17, 2.7e-11, 1.5e-4, 8.5e-1", "PBEsol": "3.2e-18, 4.2e-12, 4.1e-5, 3.0e-1", "RPBE": "1.2e-15, 4.9e-10, 1.2e-3, 4.2e0", "fastest_over_slowest": "3.9e2, 1.2e2, 30, 14"}}, "routes_in_r²SCAN+rVV10": {"barrier for hopping, in the easiest direction": "Routes of this height span the whole plane. On the corrected potential one of them has 1 move, of 2.7 Å, and advances by (0.0, -2.7) Å."}, "sites_and_saddles_in_r²SCAN+rVV10": {"lowest site": {"place": "a fourfold hollow", "nearest_neighbours_A": "4 Ir at 2.09", "height_over_the_clean_slab's_outermost_atom_A": 0.78, "most_displaced_atom_of_the_slab": "Ir, by 0.08 Å", "adatom's_Bader_charge_e": 0.23, "adatom's_Hirshfeld_moment_muB": 0.0, "change_in_the_work_function_eV": 0.03, "atoms_around_the_adatom_A": "B 0.00 0.00 0.00; Ir -1.39 1.39 -0.71; Ir 1.39 1.39 -0.71; Ir -1.39 -1.39 -0.71; Ir 1.39 -1.39 -0.71; Ir 0.00 0.00 -2.59; Ir 2.72 0.00 -2.58; Ir 0.00 -2.72 -2.58; Ir 0.00 2.72 -2.58; Ir -2.72 0.00 -2.58"}, "saddle of the hop": {"energy_over_the_lowest_site_eV": 1.744, "place": "a bridge", "nearest_neighbours_A": "2 Ir at 1.93", "height_over_the_clean_slab's_outermost_atom_A": 1.35, "most_displaced_atom_of_the_slab": "Ir, by 0.16 Å", "adatom's_Bader_charge_e": 0.57, "adatom's_Hirshfeld_moment_muB": 0.0, "change_in_the_work_function_eV": -0.03, "adatom's_rough_share_of_the_motion_along_the_path": 0.98, "atoms_around_the_adatom_A": "B 0.00 0.00 0.00; Ir -1.47 0.00 -1.24; Ir 1.48 0.00 -1.24; Ir 1.36 2.73 -1.35; Ir -1.36 2.73 -1.35; Ir 1.36 -2.73 -1.35; Ir -1.36 -2.73 -1.35; Ir 0.00 1.35 -3.13; Ir 0.00 -1.35 -3.13"}}, "clean_surface": {"work_function_eV": {"r²SCAN+rVV10": 5.73, "PBEsol": 5.68, "RPBE": 5.4}, "top_layer's_d_band_centre_from_the_Fermi_level_eV": {"r²SCAN+rVV10": {"Ir": -2.19}}}, "free_atom": {"moment_muB": {"r²SCAN+rVV10": 1.0, "PBEsol": 1.0, "RPBE": 1.0}}, "run_times": ["r²SCAN+rVV10 relaxation of a bulk metal in the DFT code (1 atoms): 12 s on 8 vCPUs (AMD EPYC).", "r²SCAN+rVV10 relaxation of a clean slab (80 atoms): 676 s on 16 vCPUs (AMD EPYC).", "search for sites and paths on the learned potential PET-MAD-S v1.6.0 (81 atoms): 114 s on 8 vCPUs (AMD EPYC).", "r²SCAN+rVV10 single points that steer the search in the DFT code (81 atoms): 13 s on one H100.", "search for sites and paths on the learned potential PET-OMAD-S v1.0.0, corrected to the DFT points so far, 2 runs (81 atoms): 72 to 79 s each on 8 vCPUs (Intel Xeon).", "r²SCAN+rVV10 points that settle a minimum, and its search for lower states, in the DFT code (81 atoms): 54 s on one H100.", "r²SCAN+rVV10 points that settle a saddle, and its search for lower states, in the DFT code (81 atoms): 53 s on one H100.", "r²SCAN+rVV10 single point of a clean slab, with the search for lower states, in the DFT code (80 atoms): 773 s on 16 vCPUs (AMD EPYC).", "r²SCAN+rVV10 states of a free atom in the DFT code (1 atoms): 679 s on 8 vCPUs (AMD EPYC).", "r²SCAN+rVV10 single points for the adatom's vibrations in the DFT code, 2 runs (81 atoms): 27 to 35 s each on one H100.", "PBEsol relaxation of a bulk metal in the DFT code (1 atoms): 8 s on 8 vCPUs (AMD EPYC).", "PBEsol relaxation of a clean slab, 2 runs (80 atoms): 42 to 250 s each on 16 vCPUs (AMD EPYC).", "PBEsol single point of a clean slab, with the search for lower states, in the DFT code (80 atoms): 277 s on 16 vCPUs (AMD EPYC).", "PBEsol states of a free atom in the DFT code (1 atoms): 43 s on 8 vCPUs (AMD EPYC).", "PBEsol points that settle a minimum, and its search for lower states, in the DFT code (81 atoms): 28 s on one H100.", "PBEsol points that settle a saddle, and its search for lower states, in the DFT code (81 atoms): 40 s on one H100.", "RPBE relaxation of a bulk metal in the DFT code (1 atoms): 9 s on 8 vCPUs (AMD EPYC).", "RPBE relaxation of a clean slab, 2 runs (80 atoms): 30 to 284 s each on 16 vCPUs (AMD EPYC).", "RPBE single point of a clean slab, with the search for lower states, in the DFT code (80 atoms): 300 s on 16 vCPUs (AMD EPYC).", "RPBE states of a free atom in the DFT code (1 atoms): 189 s on 8 vCPUs (Intel Xeon).", "RPBE points that settle a minimum, and its search for lower states, in the DFT code (81 atoms): 35 s on one H100.", "RPBE points that settle a saddle, and its search for lower states, in the DFT code (81 atoms): 31 s on one H100."]}